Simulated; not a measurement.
{"formula": "YAg5S4", "space_group": "Immm", "property": "Bader charges", "method": {"name": "r²SCAN, with Bader's analysis of the density", "program": "our DFT code", "known_error": "In our tests on over 100 crystals, our DFT code's and VASP's mean charges of an element differed by 0.01 e in the median, and by about 0.3 e at most, in perchlorates, where our DFT code's match a calculation with all the electrons."}, "notes": ["Sites are numbered by element in the order of the structure's list, and are given only where an element's atoms differ by 0.05 e or more.", "A Bader charge is not an oxidation state: in a salt it's usually smaller, and in an alloy it also counts how the atoms share the space.", "Our own script averages the atoms' charges, and gives any maximum of the density on a bond between two like atoms of a non-metal or metalloid to those atoms.", "The remaining notes are on the crystal's structure and ground state.", "r²SCAN puts Cu's and Ag's filled d levels too high, so such a compound's gap is typically 0.6 to 1.1 eV too narrow, and can close."], "structure": {"cell": {"a": 4.021, "b": 7.359, "c": 14.221}, "sites": [["Ag", "2a", 0, 0, 0], ["Ag", "8l", 0, 0.2612, 0.3214], ["Y", "2d", 0.5, 0, 0.5], ["S", "4h", 0, 0.2583, 0.5], ["S", "4j", 0.5, 0, 0.3062]], "relaxed_in": "r²SCAN", "starting_structure": "a calculated one from the Alexandria database"}, "values": {"mean_charges_e": {"Ag": 0.41, "Y": 2.04, "S": -1.02}, "charges_of_unlike_sites_e": {"Ag1": 0.46, "Ag2": 0.39, "S1": -1.09, "S2": -0.94}, "mean_basin_volumes_Å3": {"Ag": 20.6, "Y": 14.4, "S": 23.2}}, "ground_state": {"method": "r²SCAN", "program": "our DFT code", "energy_above_hull_meV_per_atom": 63, "magnetic_order": "none"}, "run_times": {"this_property": ["Our DFT code, r²SCAN single point with Bader charges (10 atoms, 192 k-points): 15 s on 4 vCPUs (AMD EPYC)."]}}